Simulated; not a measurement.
{"formula": "CaSe", "space_group": "Fm-3m", "property": "the cohesive energy, and the share of it that comes from correlation", "method": {"name": "AFQMC on cohesion, starting from the crystal as relaxed in r²SCAN+rVV10", "program": "Our DFT code; VASP 6.6.1", "as_run": ["Our DFT code calculated the energy by auxiliary-field quantum Monte Carlo (AFQMC) for the structure that r²SCAN+rVV10 relaxed, in a supercell of 8 atoms at one k-point, with a basis made from PBEsol's orbitals. VASP carried it to the infinite crystal by the random-phase approximation (RPA) on Hartree–Fock orbitals."], "by_quantity": ["cohesive energy: AFQMC"], "in_general": "Auxiliary-field quantum Monte Carlo (AFQMC), without a constraint, in a supercell of up to 168 electrons, carried to the infinite crystal by Hartree–Fock and the random-phase approximation (RPA). It leaves out vibrations and spin–orbit coupling. Our DFT code does the random walk, with harder atomic datasets than a ground state's, at their own cutoff. VASP gives Hartree–Fock and the RPA. Our own scripts choose the supercells, extrapolate in the basis and the k-mesh, and add the parts.", "caveats": ["The error is judged from tests against measurements, the walk's noise and the supercell's shape."]}, "notes": ["Our DFT code calculated the energy by auxiliary-field quantum Monte Carlo (AFQMC) for the structure that r²SCAN+rVV10 relaxed, in a supercell of 8 atoms at one k-point, with a basis made from PBEsol's orbitals. VASP carried it to the infinite crystal by the random-phase approximation (RPA) on Hartree–Fock orbitals.", "All of these leave out spin–orbit coupling, which lowers a free atom of Se. That would make a measured cohesive energy lower by up to 0.06 eV per atom, which the error doesn't include.", "The error is judged from tests against measurements, the walk's noise and the supercell's shape. Much of it cancels between two forms of one formula, whose corrections have differed by about 0.02 eV per atom in our runs. The walk had 182 orbitals, and was carried to a complete basis by walking with more for each electron in a cell of 2 atoms."], "structure": {"cell": {"a": 5.909}, "sites": [["Ca", "4a", 0, 0, 0], ["Se", "4b", 0.5, 0.5, 0.5]], "relaxed_in": "r²SCAN+rVV10", "starting_structure": "a measured one from the Crystallography Open Database"}, "values": {"cohesive_energy_by_AFQMC_in_eV_per_atom": 4.52, "correction_by_AFQMC_to_the_cohesive_energy_in_eV_per_atom": -0.27, "share_of_the_cohesive_energy_that_comes_from_correlation_in_%": 27}, "notes_on_the_results": {"notes": ["Cohesive energy by AFQMC: 4.52 ± 0.06 eV per atom, from free atoms that are calculated in the same way, without zero-point motion.", "r²SCAN+rVV10 itself gives 4.79 eV per atom, so the correction by AFQMC is −0.27 ± 0.06.", "On the same structure, Hartree–Fock gives 3.30 eV per atom, and with the RPA's correlation on its orbitals it gives 4.31. The walk adds 0.21 to that, since the RPA overstates the free atoms' correlation more than the crystal's. So correlation gives 27 ± 1% of the cohesive energy."], "on_the_method": {"uncertainty_of_the_calculation": {"cohesive energy": "0.06 eV per atom"}}}, "run_times": {"this_calculation": ["Our DFT code, PBEsol ground state (2 atoms, 80 k-points): 1 s on 4 vCPUs (Intel Xeon).", "Our DFT code, free-projection AFQMC energy with its PBEsol orbitals (8 atoms, 1 k-point, 56 correlated electrons, 182 orbitals, statistical error of 0.7 meV per atom): 4.3 min on 32 vCPUs (Intel Xeon).", "Our DFT code, free-projection AFQMC energy with its PBEsol orbitals, 3 runs (2 atoms, 1 k-point, 14 correlated electrons): from 13 s (46 orbitals, statistical error of 0.9 meV per atom) to 1.8 min (161 orbitals, statistical error of 1.5 meV per atom) on 16 vCPUs (Intel Xeon), summing to 2.6 min."]}}